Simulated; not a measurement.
{"formula": "SrLa3Pt8", "space_group": "R3m", "property": "orbital make-up of the electronic states", "method": {"name": "r²SCAN, with Löwdin's projections of the states", "program": "our DFT code", "known_error": "In our tests on 61 crystals, our DFT code and VASP agreed within 0.05 eV on a centre and 1 point on a share nine times in ten, but another choice of orbitals often changes a share by 10 to 60% of itself, and typically moves a centre by 0.1 eV, or by 0.3 for an early metal's d and 0.7 for a metal's p."}, "notes": ["Our DFT code projects the states on free atoms' orbitals, made orthogonal by Löwdin's method, and our own script averages over energy, so counts and shares are approximate.", "A shell's centre is the mean energy of the middle 80% of its filled states, over all its element's atoms, and its marks are the means around their 10% and 90% points. Its count includes its share of the bonds, so a formally empty shell has one too.", "Energies are from the Fermi level, and states are counted down to −12 eV, or −17 for La 5d. A shell may have gaps between its marks, so its centre is a mean and needn't be a level. Weight in a distant band can pull a mark far out, and the centre too.", "Densities of states are of both spins, and are converged to about 5%, except beside narrow peaks and in dips. Those at the Fermi level are averaged over about 0.1 eV, so beside a steep edge they take in its tail.", "The rest of the states lies in shells that aren't named, such as most elements' outer s, or in no orbital, as between the atoms. Most metals' empty p shells aren't projected on, so their neighbours' counts and shares take in part of that weight.", "The empty d shell of Sr is projected on for the shares, and not for the counts.", "The d shells of Sr and La are wide enough to take in part of the neighbours' states, so their weight in the filled states and at the Fermi level can be too high.", "The f shell of La is empty in the free atom, so its count is mixed in from other states, and its weight in the filled states and at the Fermi level depends much on the projection.", "These states are calculated without spin–orbit coupling, which would split Pt 5d."], "values": {"filled_shells": {"La 5d": {"electrons_per_atom": 2.2, "centre_eV": -3.25, "lower_mark_eV": -5.8, "upper_mark_eV": -0.4}, "La 4f": {"electrons_per_atom": 0.2, "centre_eV": -2.54, "lower_mark_eV": -4.9, "upper_mark_eV": -0.3}, "Pt 5d": {"electrons_per_atom": 9.0, "centre_eV": -3.41, "lower_mark_eV": -5.3, "upper_mark_eV": -1.5}}, "states_at_the_fermi_level_per_eV_per_atom": 0.52, "mean_states_per_eV_per_atom_in_ranges_from_the_fermi_level": {"−1.5 to 0 eV": 0.51, "−0.3 to 0 eV": 0.77, "0 to 0.3 eV": 0.35, "0 to 1.5 eV": 0.59}, "shares_at_the_fermi_level_percent": {"Pt 5d": 41, "La 5d": 21, "Sr 4d": 4, "La 4f": 3, "the rest": 31}, "states_at_the_fermi_level_per_eV_per_atom_of_its_element": {"Sr 4d": 0.26, "La 5d": 0.44, "La 4f": 0.072, "Pt 5d": 0.32}}, "structure": {"cell": {"a": 5.53, "c": 27.086}, "sites": [["Sr", "3a", 0, 0, 0], ["La", "3a", 0, 0, 0.124], ["La", "3a", 0, 0, 0.5017], ["La", "3a", 0, 0, 0.6277], ["Pt", "3a", 0, 0, 0.3134], ["Pt", "3a", 0, 0, 0.8132], ["Pt", "9b", 0.1659, 0.8341, 0.3971], ["Pt", "9b", 0.1672, 0.8328, 0.896]], "relaxed_in": "r²SCAN", "starting_structure": "a calculated one from the Alexandria database"}, "ground_state": {"method": "r²SCAN", "program": "our DFT code", "energy_above_hull_meV_per_atom": 2, "magnetic_order": "none"}, "notes_on_the_results": {"notes": ["Within 1.5 eV of the Fermi level the density of states, per eV and atom and averaged over about 0.1 eV, is highest (1.12) at the upper end of that range. Within 1.5 eV of the Fermi level it is lowest (0.21) at +0.35 eV."]}, "run_times": {"this_property": ["Our DFT code, r²SCAN single point with density of states, 2 runs (12 atoms, 8×8×8 k-mesh, 14×14×14 k-mesh for the density of states): 72 s to 1.8 min each on 16 vCPUs (AMD EPYC).", "Of these, the runs added for the analysis of the shells (methods run: r²SCAN) used 19 vCPU-minutes.", "Of these, the runs added for the analysis of the Fermi level (methods run: r²SCAN) used 29 vCPU-minutes.", "A calculation may also rest on runs that weren't added for it."]}}